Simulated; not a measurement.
{"formula": "(NH4)2S2O5", "space_group": "Pnma", "property": "refractive index and optical absorption", "method": {"name": "r²SCAN+rVV10 by independent particles, moved to HSE06's gap, without excitons, local fields, phonons or spin–orbit coupling", "program": "dft", "known_error": "In our tests on three crystals of molecules or rare-gas atoms the refractive index was 6 to 9% too high, partly because their relaxed cells are denser than the measured ones."}, "notes": ["The onsets rest on HSE06's gap, which is too narrow in such crystals, and leave out excitons, which lower a real edge and so take back much of that error, or reverse it. In our two tests, that gap lay 0.3 and 0.4 eV above the measured edge of absorption.", "The remaining notes are on the crystal's structure and ground state.", "In a crystal of molecules, the gap in r²SCAN+rVV10 was typically 35 to 45% narrower than by G₀W₀ in our tests."], "structure": {"cell": {"a": 7.318, "b": 5.9, "c": 14.353}, "sites": [["N", "4c", 0.1794, 0.25, 0.0044], ["N", "4c", 0.1796, 0.25, 0.3125], ["H", "4c", 0.0927, 0.25, 0.0603], ["H", "4c", 0.2094, 0.25, 0.3829], ["H", "4c", 0.2985, 0.25, 0.2759], ["H", "4c", 0.3103, 0.25, 0.029], ["H", "8d", 0.1549, 0.1091, 0.9647], ["H", "8d", 0.1039, 0.1089, 0.2979], ["S", "4c", 0.1803, 0.25, 0.5915], ["S", "4c", 0.4126, 0.25, 0.6923], ["O", "4c", 0.2746, 0.25, 0.4999], ["O", "8d", -0.009, 0.5389, 0.1601], ["O", "8d", 0.0756, 0.0417, 0.6077]], "relaxed_in": "r²SCAN+rVV10", "starting_structure": "a measured one from the Crystallography Open Database"}, "values": {"refractive_index_at_long_wavelengths": 1.68, "electronic_permittivity": 2.82, "refractive_index_at_589_nm": 1.7, "refractive_index_at_589_nm_by_polarisation": {"along a": 1.74, "along b": 1.7, "along c": 1.67}, "birefringence_at_long_wavelengths": 0.057, "birefringence_at_589_nm": 0.068, "abbe_number": 37, "onset_of_direct_absorption_at_1_per_μm_eV": 5.0, "onset_above_band_gap_eV": 0.01, "onset_of_direct_absorption_at_10_per_μm_eV": 5.11, "direct_absorption_at_589_nm_per_μm": 0, "efficiency_of_an_ideal_solar_cell_0.5_μm_thick_by_direct_absorption_percent": 0.0}, "ground_state": {"method": "r²SCAN+rVV10", "program": "dft", "energy_above_hull_meV_per_atom": 77, "magnetic_order": "none"}, "notes_on_the_results": {"notes": ["Every transition is moved up by 1.01 eV, which makes the least direct gap 4.99 eV, as in HSE06. That is also its band gap.", "The transition across r²SCAN+rVV10's least direct gap, at Γ, is weak: its Kane energy 2|p|²/m is 0.09 eV, as a mean over polarisations (0.00 along a, 0.00 along b and 0.28 along c). The first transition at that point whose mean Kane energy is 1 eV or more lies 1.82 eV higher.", "Some polarisation reaches 1 per μm at 4.99 eV, and at 5.43 eV all of them do, a spread of 0.44 eV. By axis, it is first reached at 5.00 eV along a, 5.43 eV along b and 4.99 eV along c.", "Up to 12 eV, the mean ε₂, smoothed by 0.1 eV, has 5 peaks, of which the lowest in energy and the most prominent are 3.3 at 5.4 eV, 1.2 at 7.2 eV, 4.0 at 9.0 eV and 2.3 at 9.9 eV.", "The remaining notes are on the crystal's structure and ground state.", "Its volume ends 5% smaller than in the measured structure from which it began. The calculation leaves out thermal and zero-point expansion."]}, "run_times": {"this_property": ["HSE06 single point with band energies (68 atoms, 8 k-points, bands at 4 k-points): 40 s on 16 vCPUs (Intel Xeon).", "r²SCAN+rVV10 single point with independent-particle optics (68 atoms, 24 k-points, 276 bands, k·p interpolation between the k-points): 1.8 min on 16 vCPUs (Intel Xeon).", "r²SCAN+rVV10 single point with independent-particle optics (68 atoms, 24 k-points, 1 k-point for the optics, 100 empty bands): 40 s on 16 vCPUs (Intel Xeon).", "Together these used 50 vCPU-minutes."]}}